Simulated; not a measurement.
{"formula": "Co7Ni5", "space_group": "Pmm2", "property": "magnetic ground state among collinear orders", "method": {"name": "r²SCAN", "program": "dft", "known_error": "On metals of V to Ni other than oxides and halides in our tests, it told rightly whether a magnet has a net moment or is an antiferromagnet in 82 of 96, made strong magnets' net moments 14% too large on average, and gave moments to 13 of 22 that have no magnetic order. Its competing phases and elements may have used one too. Put on one zero, their energies agreed within 0.13 meV per atom in nine of ten, but about one magnetic run in fifty ended in another state."}, "notes": ["The moments are spins alone, and a site's is that within a sphere whose radius is about 0.4 of its atom's shortest bond.", "A label such as Co1 counts that element's sites, in the structure's order.", "Moments that are too large can reverse the polarisation's sign, as they do in iron.", "r²SCAN puts the magnetic metals Cr, Fe and Co too low in energy beside many of their compounds, so one that has been made can seem unstable, most of all where that element is among its competing phases.", "In our tests r²SCAN made most magnetic metals' net moments too large, a few by over half. A weak moment can be several times too large, and even a large one may not be real."], "caution": "Some of these results are doubtful; see the notes after them.", "values": {"magnetic_order": "ferromagnetic", "kind_of_order_is_decided_in_this_method": true, "net_moment_μB_per_formula_unit": 16.33, "magnetisation_T": 1.49, "site_moments_μB": {"Co1": 1.98, "Co2": 1.97, "Co3": 1.98, "Co4": 1.98, "Co5": 1.93, "Ni1": 0.76, "Ni2": 0.75, "Ni3": 0.75}, "spin_polarisation_at_fermi_level_percent": -72, "list_of_orders": [{"order": "parallel spins", "energy_meV_per_magnetic_atom": 0}, {"order": "spins opposed in none of the Co1–Co5 pairs at 2.45 Å, none of the Co3–Co4 pairs at 2.46 Å, all of the Ni2–Ni3 pairs at 2.46 Å, none of the Co4–Co5 pairs at 2.47 Å and none of the Ni1–Ni2 pairs at 2.47 Å (0.3 to 0.8 μB on Ni)", "energy_meV_per_magnetic_atom": 53}, {"order": "spins opposed in all of the Co1–Co5 pairs at 2.45 Å, none of the Co3–Co4 pairs at 2.46 Å, none of the Ni2–Ni3 pairs at 2.46 Å, none of the Co4–Co5 pairs at 2.47 Å and all of the Ni1–Ni2 pairs at 2.47 Å (0.3 to 0.8 μB on Ni)", "energy_meV_per_magnetic_atom": 75}]}, "structure": {"cell": {"a": 2.459, "b": 7.421, "c": 6.994}, "sites": [["Co", "1a", 0, 0, 0], ["Co", "1a", 0, 0, 0.4977], ["Co", "1d", 0.5, 0.5, 0.7441], ["Co", "2g", 0, 0.3329, 0.4954], ["Co", "2h", 0.5, 0.1659, 0.2463], ["Ni", "1d", 0.5, 0.5, 0.2455], ["Ni", "2g", 0, 0.3333, 0.9958], ["Ni", "2h", 0.5, 0.1663, 0.747]], "relaxed_in": "r²SCAN", "starting_structure": "a calculated one from the Alexandria database"}, "ground_state": {"method": "r²SCAN", "program": "dft", "energy_above_hull_meV_per_atom": 36}, "notes_on_the_results": {"notes": ["By their coarse meshes of k-points, the list's energies can be several meV off.", "The polarisation is averaged over about 0.1 eV, and is negative since it favours the minority spin.", "This is the lowest state found from 50 collinear starts. The list's distances and energies, per Co or Ni atom, are from rougher runs with fewer k-points, on the structure relaxed from parallel spins. With the two compared states relaxed and with the full k-points, the best other state lies 52 meV per Co or Ni atom higher. The list leaves out further states, from +78 up."]}}